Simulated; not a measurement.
{"property": "binding energies and charge levels of a defect pair", "host": "germanium", "formula": "Ge", "space_group": "Fd-3m", "defect": "Si on a site of Ge next to an interstitial F", "symbol": "Si_Ge–F_i", "method": "The defects' values and the gaps are calculated by DFT, and not measured. The main ones are the hybrid HSE06's, with r²SCAN's beside them where those were obtained. The program is the DFT code, a plane-wave PAW code, at 420 eV, with one mean-value k-point in each supercell. In every functional the cell is held at r²SCAN's lattice, and the host's sites and the distances between them are r²SCAN's. At each charge r²SCAN relaxed many starts in the small cell (sites, bonds made or broken, spins and random moves), and the best of those in the main cell. HSE06 then relaxed the best few at the charges that might be stable, with further starts where a carrier might settle on one atom. In the main cell the lowest states' energies add r²SCAN's change from that k-point to a 2×2×2 mesh. Charged cells have Kumagai and Oba's correction (Phys. Rev. B 89, 195205), by our own code, with the static permittivity. Band edges are the perfect crystal's in the same functional, a hybrid's from a coarse mesh plus r²SCAN's change to a fine one, and they aren't shifted to the measured gap. As a check of the size, r²SCAN's lowest structures were relaxed again in the large cell. There is no spin–orbit coupling, dispersion term or vibrational energy. Each run's spin is collinear and fixed. Open shells with no net spin were tried only on dangling bonds in a covalent crystal, or where some moments had turned over by themselves. Holes on separate anions were mostly tried only with parallel spins, so their net spin is undecided.", "known_error": "Against 60 measured levels of pairs, most of them in Si and none a deep one in an oxide, this method's HSE06 missed by 0.09 eV on average and by at most 0.42, so close levels or spins may be in the wrong order, and 14 of the 60 came out metastable or at or beyond a band's edge. Against 18 measured binding energies HSE06 missed by 0.21 eV on average and by at most 0.74, nearly always binding too strongly. Other functionals' values weren't checked against measurements. Levels in wide-gap oxides and nitrides are probably less sure, since they move with the share of exact exchange. The large cell moved about 95% of r²SCAN's levels and bindings by 0.09 eV or less, though it tends to move a layered host's further. Searching 61 defects again, with three times the random moves, found a lower state in HSE06 for 5 of them, by 0.2 to 0.5 eV, and at 7 of 183 stable charges.", "definitions": "The two parts are nearest neighbours of their kinds of site, and an interstitial lies beside its partner or on an atom beside it. A binding energy is the separate parts' energy less the pair's, so it's positive where they attract. At a fixed charge the parts share it in the cheapest way that their counted states allow, which may leave a hole (h⁺) or an electron (e⁻) to the crystal. At a given Fermi level each has its own stable charge, and electrons come and go at that level. A neutral defect is the lowest of its neutral state and its charged ones with their carriers given to the crystal, at the band's edge or self-trapped. Each charge has the lowest sites, shape and spin that were found for it, so a level may join states on unlike sites. Levels are thermodynamic. Stable charges, structures and unlabelled values are HSE06's. A level at or just beyond an edge is of a localised state, and may lie inside the real gap, above all where HSE06's is too narrow. Another functional's values are for the same charges, from its own valence band, and may lie outside its own gap. They're left out where no such state was obtained in it, or its lowest isn't counted. A state isn't counted if a carrier has over 30% of its weight spread on the far half of the atoms, so shallow, hydrogen-like levels are missing, and such a donor or acceptor shows as charged across the gap. Nor is one in which the host breaks down at an extreme charge, by joining its anions with more holes than the parts bring or by further atoms leaving their sites, though most that have a milder charge's shape do count, as do most pairs with v_O at +2. Such states weren't searched in full. A state's energy is its cell's less the perfect cell's, with its electrons exchanged at the valence band's top and no reservoir for its atoms. Its nearest atoms are in Å from its middle. An atom's moment is the spin in its share of the cell, which can be a neighbour's dangling bond's. A small v is a vacancy.", "notes_with_values_in_HSE06_unless_they_name_another_method": [], "band_gap_eV": {"HSE06": 0.75, "r2SCAN": 0.35}, "binding_energies": {"at_fixed_charge": [{"reaction": "Si_Ge(0) + F_i(+1) → Si_Ge–F_i(+1)", "binding_eV": {"HSE06": 0.39, "r2SCAN": 0.38, "r2SCAN_in_the_large_cell": 0.38}}, {"reaction": "Si_Ge(0) + F_i(-1) → Si_Ge–F_i(-1)", "binding_eV": {"HSE06": 0.32, "r2SCAN": 0.32, "r2SCAN_in_the_large_cell": 0.31}}], "by_fermi_level_in_HSE06": [{"fermi_level": "the valence band's top", "reaction": "Si_Ge(0) + F_i(+1) → Si_Ge–F_i(+1)", "binding_eV": {"HSE06": 0.39}}, {"fermi_level": "mid-gap", "reaction": "Si_Ge(0) + F_i(-1) → Si_Ge–F_i(-1)", "binding_eV": {"HSE06": 0.32}}, {"fermi_level": "the conduction band's bottom", "reaction": "Si_Ge(0) + F_i(-1) → Si_Ge–F_i(-1)", "binding_eV": {"HSE06": 0.32}}], "between_neutral_defects_in_HSE06": {"binding_eV": {"HSE06": 0.32}, "with_their_carriers_in_the_crystal": ["Si_Ge–F_i(-1)", "F_i(-1)"]}}, "stable_charges_in_HSE06": [1, -1], "charge_transition_levels": [{"transition": "(+1/-1)", "above_valence_band_eV": {"HSE06": 0.16, "r2SCAN": -0.05, "r2SCAN_in_the_large_cell": -0.04}, "below_conduction_band_in_HSE06_eV": 0.59}], "parts_alone": {"Si_Ge": {"stable_charges_in_HSE06": [0], "charge_transition_levels": []}, "F_i": {"stable_charges_in_HSE06": [1, -1], "charge_transition_levels": [{"transition": "(+1/-1)", "above_valence_band_eV": {"HSE06": 0.12, "r2SCAN": -0.09, "r2SCAN_in_the_large_cell": -0.08}, "below_conduction_band_in_HSE06_eV": 0.63}]}}, "states": [{"method": "HSE06, with r²SCAN's change to the finer mesh in its energy", "charge": 1, "stable_for_fermi_levels_eV": [0.0, 0.16], "net_spin_μB": 0, "structure": "One Si lies 0.52 Å from a 4-fold site of Ge, with 1 F at 1.69 Å and 3 Ge at 2.38 to 2.39 Å. One F lies between the sites, with 1 Si at 1.69 Å and 1 Ge at 2.00 Å. Those two atoms are 1.69 Å apart.", "energy_eV": {"HSE06": 2852.351}, "of_which_Kumagai_Oba_correction_eV": 0.074, "nearest_atoms": ["Si -0.49 -0.50 -0.47", "F 0.49 0.50 0.47", "Ge 1.63 1.62 1.66", "Ge 1.18 -1.71 -1.66", "Ge -1.70 1.17 -1.67", "Ge -1.69 -1.70 1.22", "Ge 2.76 2.75 -0.17", "Ge -0.21 2.74 2.79", "Ge 2.75 -0.22 2.78"], "next_state_found": {"method": "HSE06", "higher_by_eV": {"HSE06": 0.38}, "net_spin_μB": 0, "structure": "One F lies between the sites, with 2 Ge at 1.89 to 1.90 Å. One Si lies on a 4-fold site of Ge, with 4 Ge at 2.39 to 2.42 Å. Those two atoms are 3.10 Å apart. Of the host's other atoms, these have drawn apart: Ge–Ge from 2.46 to 3.75 Å."}}, {"method": "HSE06, with r²SCAN's change to the finer mesh in its energy", "charge": -1, "stable_for_fermi_levels_eV": [0.16, 0.75], "net_spin_μB": 0, "structure": "One Si lies 0.36 Å from a 4-fold site of Ge, with 1 F at 1.77 Å and 4 Ge at 2.42 to 2.56 Å. One F lies between the sites, with 1 Si at 1.77 Å and 9 Ge at 2.62 to 3.02 Å. Those two atoms are 1.77 Å apart.", "energy_eV": {"HSE06": 2852.663}, "of_which_Kumagai_Oba_correction_eV": 0.067, "nearest_atoms": ["Si 0.51 0.51 -0.51", "F -0.51 -0.51 0.51", "Ge -0.70 2.22 0.70", "Ge -0.70 -0.70 -2.22", "Ge 2.22 -0.70 0.70", "Ge 1.99 1.99 -1.99", "Ge 0.77 -2.13 2.13", "Ge -2.13 -2.13 -0.77", "Ge -2.13 0.77 2.13", "Ge -0.69 -3.52 0.69", "Ge -3.52 -0.69 0.69", "Ge -0.69 -0.69 3.52"], "next_state_found": {"method": "HSE06", "higher_by_eV": {"HSE06": 0.36}, "net_spin_μB": 0, "structure": "One Si lies on a 4-fold site of Ge, with 4 Ge at 2.41 to 2.42 Å and 1 F at 2.85 Å. One F lies between the sites, with 9 Ge at 2.40 to 2.86 Å and 1 Si at 2.85 Å. Those two atoms are 2.85 Å apart."}}], "search": {"charges_tried": [-3, -2, -1, 0, 1, 2, 3], "r2SCAN_relaxations_in_the_small_cell": 358, "r2SCAN_relaxations_in_the_main_cell": 16, "HSE06_relaxations": 4}, "host_crystal": {"lattice": "relaxed in r²SCAN", "primitive_cell_Å": ["0.0000 2.8377 -2.8377", "-2.8373 -2.8377 0.0000", "0.0000 2.8377 2.8377"], "atoms_Å": ["Ge -2.1280 0.7094 -2.1283", "Ge -0.7093 2.1283 2.1283"], "static_permittivity_in_r2SCAN_xx_yy_zz": [17.6, 17.6, 17.6], "supercells": {"small": {"atoms": 64, "nearest_image_Å": 11.3}, "main": {"atoms": 216, "nearest_image_Å": 17.0, "matrix": [[3, 6, 3], [3, 0, 3], [3, 0, -3]], "k_point": [0.23, -0.23, -0.25]}, "large": {"atoms": 440, "nearest_image_Å": 23.7}}}, "run_times": ["search of many r²SCAN relaxations, four at a time, in the small cell, 10 runs (64 to 65 atoms): 711 to 3,316 s each on 16 vCPUs (AMD EPYC, Intel Xeon).", "r²SCAN relaxation, in the main cell: 79 s on 32 vCPUs (AMD EPYC).", "r²SCAN relaxation, in the main cell, 16 runs: 6 to 15 s each on one H100.", "HSE06 band edges, in the primitive cell (2 atoms): 10 s on 32 vCPUs (AMD EPYC).", "r²SCAN band edges, in the primitive cell, 2 runs (2 atoms): 6 to 20 s each on 32 vCPUs (AMD EPYC).", "HSE06 relaxation, in the main cell, 5 runs: 16 to 21 s each on one H100.", "r²SCAN single point, in the main cell on 2×2×2 k-points: 239 s on 32 vCPUs (AMD EPYC).", "r²SCAN single point, in the main cell on 2×2×2 k-points, 6 runs: 11 to 20 s each on one H100.", "r²SCAN single point, in the main cell, 2 runs: 5 s each on one H100.", "r²SCAN relaxation, in the large cell, 3 runs: 14 to 27 s each on one H100."]}